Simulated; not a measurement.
{"formula": "MgZnTe2", "space_group": "Cm", "property": "effective masses", "method": {"name": "r²SCAN+rVV10 without spin–orbit coupling or phonons, as the bare bands' conductivity masses, averaged over each edge's carriers at 300 K", "program": "The DFT code and BoltzTraP2 26.3.1", "known_error": "In our tests against HSE06 with spin–orbit coupling, r²SCAN's mean masses were 8% off for the electrons of 12 semiconductors and 13% off for the holes of nine, which were mostly too light."}, "notes": ["A carrier's mass is the harmonic mean over directions.", "The distance to the next band is the least at one k-point, among the states within 0.1 eV of the edge.", "Spin–orbit coupling on its heavy atoms can change the masses markedly.", "The remaining notes are on the crystal's structure and ground state.", "The gap in r²SCAN+rVV10 is typically 20 to 30% too narrow, by our tests.", "With spin–orbit coupling a gap in r²SCAN+rVV10 is usually too narrow, so it needn't be nearer the real one than the gap without."], "caution": "The crystal's structure or ground state is in some doubt; see the notes after the results.", "structure": {"cell": {"a": 16.352, "b": 4.411, "c": 7.682, "beta": 117.47}, "sites": [["Mg", "2a", 0, 0, 0], ["Mg", "2a", 0.2435, 0, 0.9087], ["Zn", "2a", 0.4933, 0, 0.4899], ["Zn", "2a", 0.7493, 0, 0.4176], ["Te", "2a", 0.0528, 0, 0.7055], ["Te", "2a", 0.3096, 0, 0.3157], ["Te", "2a", 0.5658, 0, 0.2431], ["Te", "2a", 0.8096, 0, 0.8002]], "relaxed_in": "r²SCAN+rVV10", "starting_structure": "a calculated one from the Alexandria database"}, "values": {"electron_mass_mₑ": 0.2, "electron_masses_by_direction_mₑ": {"along b": 0.17, "at 14° from a": 0.18, "at 14° from the normal to the ab plane": 0.25}, "electron_density_of_states_mass_mₑ": 0.19, "effective_density_of_conduction_states_at_300_K_per_cm3": 2e+18, "conduction_bottom_at": "Γ", "distance_to_the_next_conduction_band_eV": 0.13, "hole_mass_mₑ": 1.0, "hole_masses_by_direction_mₑ": {"along b": 0.76, "at 8° from c": 1.2, "at 8° from the normal to the bc plane": 1.4}, "hole_density_of_states_mass_mₑ": 1.3, "effective_density_of_valence_states_at_300_K_per_cm3": 3.7e+19, "valence_top_at": "Γ", "distance_to_the_next_valence_band_eV": 0.01}, "ground_state": {"method": "r²SCAN+rVV10", "program": "dft", "energy_above_hull_meV_per_atom": 23, "magnetic_order": "none"}, "notes_on_the_results": {"notes": ["The remaining notes are on the crystal's structure and ground state.", "Another structure of this formula, one from Alexandria in space group I-42d, lies 7 meV per atom below the crystal."]}, "run_times": {"this_property": ["r²SCAN+rVV10 single point with band energies, 5 runs (8 atoms, 45 k-points): from 11 s (bands at 72 k-points) to 16 s (bands at 233 k-points) on 16 vCPUs (AMD EPYC), summing to 68 s.", "BoltzTraP2, band interpolation and Boltzmann transport (8 atoms, 6 bands, 526 irreducible k-points): 6 s on 4 vCPUs (Intel Xeon).", "Together these used 19 vCPU-minutes."]}}